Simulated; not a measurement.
{"formula": "Ni5Rh6Pt", "space_group": "Cmmm", "property": "plasma frequency and Fermi velocity", "method": {"name": "r²SCAN", "program": "The DFT code and BoltzTraP2 26.3.1", "known_error": "In our tests on 28 metals, its plasma frequencies missed the measured ones by 13% in the median and were mostly too high, most of all in the magnets Fe and FeSn, at 1.7 and 2.6 times the measured."}, "notes": ["BoltzTraP2 interpolated the bands from 11726 irreducible k-points. The sums over the Fermi surface are at 300 K, without spin–orbit coupling. The plasma frequency is Drude's, unscreened. All electrons are taken to have one mean free path λ, which isn't calculated. Correlations that make electrons heavier are left out.", "These are the figures of the magnetic order that is given, and can change much with that order.", "The remaining notes are on the crystal's structure and ground state.", "The magnetic orders were compared without spin–orbit coupling, which is strong on Rh, and can change which is lowest.", "r²SCAN can give a metal moments that are too large, or that the real one lacks, and can choose the wrong order."], "values": {"plasma_frequency_eV": 5.72, "rms_fermi_velocity_1e5_m_per_s": 3.83, "resistivity_times_mean_free_path_1e-16_ohm_m2": 6.54, "lowest_plasma_frequency_eV": 5.57, "highest_plasma_frequency_eV": 5.89, "resistivity_times_mean_free_path_along_best_axis_1e-16_ohm_m2": 6.29, "resistivity_times_mean_free_path_along_worst_axis_1e-16_ohm_m2": 6.72, "spin_polarisation_of_current_percent": 1}, "structure": {"cell": {"a": 3.712, "b": 11.172, "c": 7.424}, "sites": [["Ni", "2a", 0, 0, 0], ["Ni", "4i", 0, 0.3348, 0], ["Ni", "4j", 0, 0.3304, 0.5], ["Rh", "4l", 0, 0.5, 0.2405], ["Rh", "8n", 0, 0.1689, 0.2443], ["Pt", "2d", 0, 0, 0.5]], "relaxed_in": "r²SCAN", "starting_structure": "a calculated one from the Alexandria database"}, "ground_state": {"method": "r²SCAN", "program": "dft", "energy_above_hull_meV_per_atom": 54, "magnetic_order": "ferromagnetic"}, "notes_on_the_results": {"notes": ["The plasma frequency is 5.89 eV along a, 5.70 along b and 5.57 along c, with a root mean square of 5.72.", "The resistivity times λ is 6.29 × 10⁻¹⁶ Ω m² along a, 6.63 along b and 6.72 along c, with a harmonic mean of 6.54.", "The mean plasma frequency is 4.07 eV for the majority spin and 4.02 eV for the minority spin, which add in squares. In these sums the two spins have 0.37 and 0.73 states per eV and atom, with root-mean-square velocities of 4.72 and 3.29 × 10⁵ m/s. With one relaxation time, the current's spin polarisation is 1%, in favour of the majority spin."]}, "run_times": {"this_property": ["r²SCAN single point with band energies, 65 runs (12 atoms, 800 k-points, spin-polarised): from 23 s (bands at 314 k-points) to 2.5 min (bands at 302 k-points) on 16 vCPUs, summing to 60 min.", "BoltzTraP2, band interpolation and Boltzmann transport, 4 runs (12 atoms): from 11 s (26 bands, 102 irreducible k-points) to 27 s (28 bands, 1,567 irreducible k-points) on 4 vCPUs (AMD EPYC), summing to 64 s.", "BoltzTraP2, band interpolation and Boltzmann transport, 2 runs (12 atoms, 28 bands): 78 s (4,212 irreducible k-points) and 9.3 min (11,726 irreducible k-points) on 32 vCPUs.", "Together these used 22 vCPU-hours."]}}